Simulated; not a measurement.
{"formula": "Yb2CdS4", "space_group": "Fd-3m", "property": "relaxed structure and ground state", "method": {"name": "AM05", "program": "VASP 6.6.1", "in_general": "The crystal is relaxed with density functional theory in VASP, a plane-wave PAW code, using AM05, a GGA functional, with spin. DFT starts from a learned potential's guess (PET-MAD or PET-OMat) where that lies near the starting structure, and from the starting structure too where the guess goes far. A few collinear magnetic orders are tried wherever a moment survives, and the relaxation keeps the starting symmetry unless such an order lowers it. All this is at 0 K, for perfectly ordered crystals, without zero-point energy, spin–orbit coupling, a Hubbard U or long-range dispersion forces. VASP gives the energies, forces and stresses, and our own optimiser moves the atoms and the cell, with the stress corrected for the finite cutoff.", "caveats": ["The ground state's runs didn't search the filling of the open d or f shell, so a state of lower energy, perhaps with a gap, may have been missed."]}, "notes": ["Yb's 4f electrons are in the valence. Functionals often place such levels poorly, and we haven't tested AM05 on them."], "structure": {"origin_choice": 2, "cell": {"a": 11.045}, "sites": [["Yb", "16c", 0, 0, 0], ["Cd", "8b", 0.375, 0.375, 0.375], ["S", "32e", 0.2428, 0.2428, 0.2428]], "relaxed_in": "AM05", "starting_structure": "a calculated one from the Materials Project", "before_relaxation": {"space_group": "Fd-3m", "origin_choice": 2, "cell": {"a": 11.348}, "sites": [["Yb", "16c", 0, 0, 0], ["Cd", "8b", 0.375, 0.375, 0.375], ["S", "32e", 0.2451, 0.2451, 0.2451]]}}, "values": {"volume_Å3_per_atom": 24.06, "density_g_per_cm3": 5.79, "band_gap_eV": 0.0, "magnetic_order": "ferromagnetic", "net_spin_moment_μB_per_formula_unit": 1.09, "largest_atomic_spin_moment_μB": 0.41}, "notes_on_the_results": {"notes": ["Relaxed Yb₂CdS₄: space group Fd-3m, 14 atoms in the primitive cell, 24.06 Å³ per atom, 5.79 g/cm³", "Neighbours: Yb has 6 S at 2.68 Å [YbS₆ octahedron, angles 87 to 93°]. Cd has 4 S at 2.53 Å [CdS₄ tetrahedron]. S has 1 Cd at 2.53 Å and 3 Yb at 2.68 Å. The shortest Yb–Yb distance is 3.90 Å.", "Elemental S couldn't be calculated in AM05, so there is no formation energy.", "Magnetism: undecided, since the lowest states are too close to rank with confidence. One has opposed spins and no net moment, and the results here are for another, which is ferromagnetic, with a net moment of 1.09 μB per formula unit (μ₀M = 0.076 T). The moments within atomic spheres, whose radii are about 0.4 of each atom's shortest bond and so grow with it, are Yb 0.41, S 0.05 μB. DFT often gives a metal weak moments that the real one lacks, so these may not be real.", "No state is clearly lower than this one, of those found from 15 collinear starts. On the structure relaxed from parallel spins, rougher runs with fewer k-points give the states these energies in meV per Yb, by the share of Yb–Yb pairs that are opposed: parallel, 0; 1/4 at 3.90 Å and half at 6.76 Å, +1.1; 1/3 at 3.90 Å and 2/3 at 6.76 Å, +2.9; parallel on Yb with the smaller Yb opposed, +5.7. With the full k-points, and relaxed only where that promised a gain, the best other state lies 1.1 meV per Yb lower. That is within these runs' error, and here parallel spins are shown. The list leaves out further states, from +9.2 up.", "Band gap (AM05): none, so it is a metal. The density of states at the Fermi level, averaged over about 0.1 eV, is 1.53 per eV per atom. Its spin polarisation is 56%, in favour of the minority spin."]}, "run_times": {"this_calculation": ["VASP, AM05 single point, 20 runs (14 atoms): from 47 s (4×4×4 k-mesh, light settings) to 28 min (3×3×3 k-mesh, spin-polarised, light settings) on 16 vCPUs, summing to 1.9 h.", "VASP, AM05 single point, 4 runs (28 atoms, spin-polarised): from 7.2 min to 2.7 h (both of those: 32 k-points, light settings) on 32 vCPUs, summing to 5.0 h.", "The learned potential PET-OMat, finite-difference Hessian to precondition DFT's relaxation, 2 runs: 7 s (14 atoms) and 12 s (28 atoms) on 4 vCPUs.", "VASP, AM05 relaxation (14 atoms, 4×4×4 k-mesh, spin-polarised, 5 steps): 11 min on 16 vCPUs (AMD EPYC).", "VASP, AM05 relaxation, unfinished (28 atoms, 108 k-points, spin-polarised): 10 h on 32 vCPUs (AMD EPYC).", "VASP, AM05 single point with band energies (14 atoms, 6×6×6 k-mesh, bands at 32 k-points, spin-polarised): 7.2 min on 16 vCPUs (Intel Xeon).", "Together these used 515 vCPU-hours."]}}